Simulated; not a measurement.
{"formula": "MoRh2Cu", "space_group": "I4/mmm", "property": "relaxed structure and formation energy", "method": {"name": "r²SCAN", "program": "dft", "known_error": "On alloys and other crystals with few anions or none in our tests, it missed measured formation enthalpies by 0.05 eV per atom and volumes by 1.5% on average. Its competing phases and elements may have used any of our builds. Put on one zero, their energies agreed within 0.13 meV per atom in nine of ten, but about one magnetic run in fifty ended in another state."}, "notes": ["A learned potential took the relaxation's first steps, and DFT finished it. No distortion of lower symmetry was looked for, except any that an order of spins or orbitals brings, so the crystal may be unstable against one.", "The hull is built from a list of measured and predicted phases of these elements, in the same method. Most of those were relaxed by a learned potential and then loosely by DFT, which in a few left the potential's cell as it was.", "In our tests the cohesive energies of 22 transition metals missed by 0.4 eV per atom on average, and a compound carries its elements' errors in proportion.", "The states at the Fermi level are averaged over about 0.1 eV.", "The formation energy is relative to bcc Mo, fcc Rh and fcc Cu.", "Our list of phases has no other structure of this formula, so none was compared."], "values": {"formation_energy_eV_per_atom": -0.138, "energy_above_hull_meV_per_atom": 54, "cohesive_energy_eV_per_atom": 5.24, "band_gap_eV": 0.0, "states_at_fermi_level_per_eV_per_atom": 0.51, "unenhanced_sommerfeld_coefficient_mJ_per_K2_per_mol_of_atoms": 1.2, "density_g_per_cm3": 11.15, "volume_Å3_per_atom": 13.6, "magnetic_order": "none", "dimensions_of_bonding": 3, "is_polar": false, "nearest_neighbours_Å": {"Mo–Rh": 2.65, "Rh–Cu": 2.65}, "neighbours": {"Mo": "8 Rh at 2.65 Å and 4 Cu at 2.73 Å [cuboctahedron]", "Rh": "4 Mo at 2.65 Å, 4 Cu at 2.65 Å and 4 Rh at 2.73 Å [cuboctahedron]", "Cu": "8 Rh at 2.65 Å and 4 Mo at 2.73 Å [cuboctahedron]"}, "shortest_distances_of_other_pairs_Å": {"Mo–Mo": 3.87, "Cu–Cu": 3.87}, "lowest_mixture_of_other_formulas": [{"formula": "MoRh2", "space_group": "Pnma", "share_of_atoms": 0.75, "formation_energy_eV_per_atom": -0.256, "structure_is_from": "Alexandria"}, {"formula": "Cu", "share_of_atoms": 0.25}], "energy_above_that_mixture_meV_per_atom": 54}, "structure": {"cell": {"a": 3.867, "c": 7.277}, "sites": [["Mo", "2a", 0, 0, 0], ["Rh", "4d", 0, 0.5, 0.25], ["Cu", "2b", 0, 0, 0.5]], "relaxed_in": "r²SCAN", "before_relaxation": {"source": "a calculated one from the Alexandria database", "space_group": "I4/mmm", "cell": {"a": 3.896, "c": 7.402}, "sites": [["Mo", "2a", 0, 0, 0], ["Rh", "4d", 0, 0.5, 0.25], ["Cu", "2b", 0, 0, 0.5]]}}, "notes_on_the_results": {"notes": ["No lower state came from starting with parallel or opposed spins."]}, "run_times": {"relaxation_and_ground_state": ["The learned potential PET-MAD, first guess at the structure, which DFT may not use (4 atoms): 10 s on 4 vCPUs (Intel Xeon).", "r²SCAN single point, 8 runs: from 4 s (4 atoms, 600 k-points, spin-polarised, light settings) to 12 s (8 atoms, 300 k-points, spin-polarised, light settings) on 4 vCPUs (AMD EPYC), summing to 55 s.", "r²SCAN relaxation (4 atoms, 800 k-points, 5 steps): 12 s on 4 vCPUs (Intel Xeon).", "r²SCAN relaxation (4 atoms, 3,888 k-points, 7 steps): 10 s on 16 vCPUs (AMD EPYC).", "r²SCAN single point with band energies (4 atoms, 800 k-points, bands at 336 k-points): 7 s on 4 vCPUs (AMD EPYC).", "Together these used 8.3 vCPU-minutes."]}}